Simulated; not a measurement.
{"formula": "MgPd2Zn2", "space_group": "C2/m", "property": "Bader charges", "method": {"name": "r²SCAN, with Bader's analysis of the density", "program": "our DFT code", "known_error": "In our tests on over 100 crystals, our DFT code's and VASP's mean charges of an element differed by 0.01 e in the median, and by about 0.3 e at most, in perchlorates, where our DFT code's match a calculation with all the electrons."}, "notes": ["A Bader charge is not an oxidation state: in a salt it's usually smaller, and in an alloy it also counts how the atoms share the space.", "Our own script averages the atoms' charges, and gives any maximum of the density on a bond between two like atoms of a non-metal or metalloid to those atoms.", "Electrons between the atoms, as in an electride, count as an atom's unless the density has a maximum there."], "structure": {"cell": {"a": 7.481, "b": 4.246, "c": 5.329, "beta": 119.44}, "sites": [["Mg", "2a", 0, 0, 0], ["Pd", "4i", 0.4036, 0, 0.1993], ["Zn", "4i", 0.203, 0, 0.6186]], "relaxed_in": "r²SCAN", "starting_structure": "a calculated one from the Alexandria database"}, "values": {"mean_charges_e": {"Mg": 1.59, "Pd": -0.94, "Zn": 0.14}, "mean_basin_volumes_Å3": {"Mg": 5.3, "Pd": 20.2, "Zn": 14.0}}, "ground_state": {"method": "r²SCAN", "program": "our DFT code", "energy_above_hull_meV_per_atom": 54, "magnetic_order": "none"}, "run_times": {"this_property": ["Our DFT code, r²SCAN single point with Bader charges (5 atoms, 1,296 k-points): 25 s on 4 vCPUs (AMD EPYC)."]}}